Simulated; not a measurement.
{"material": "amorphous AlScO₃ on GaAs", "family": "amorphous insulators on silicon, germanium and other cubic channels", "design": {"channel": "GaAs", "host": "Al", "guest": "Sc", "share": 0.5, "nitrogen": 0}, "what": "one periodic stack of amorphous AlScO₃ and GaAs(001), with two interfaces", "formula": "Al29Ga48Sc29As40O99", "method": "A stack is periodic, with two abrupt interfaces on GaAs(001), and has no native oxide, interlayer, hydrogen or fixed charge. Both of the channel's faces end in Ga. The insulator has just enough extra anions to take the electrons of the faces' cut bonds. The insulator was melted and quenched between the faces by the learned potential PET-MAD, with every mass set to 25 u, under restraints that keep the channel whole, its back bonds free of anions, the anions apart and the film unpolarised. Then r²SCAN relaxed it for up to about eight steps at one k-point, with the channel's inner planes held, and lined up the two sides by the potentials at their atoms. The insulator's edges are medians over 6 cells of the glass alone, which PET-MAD quenched and r²SCAN relaxed. They are from PBE0 with 1/ε∞ of exact exchange, in one snapshot of PET-MAD's zero-point and 300 K vibrations. The channel's edges are HSE06's at r²SCAN's lattice, with the valence edge raised as spin–orbit coupling raises r²SCAN's. The code is our DFT code, but for the channel's lattice and spin–orbit shift and the glass's ε∞, which are VASP's.", "check_against_measurements": {"summary": "This method failed its check, against internal photoemission from one group on 12 channels and photoemission from seven groups on silicon. Between channels, a change in the insulator's conduction edge over the channel's valence edge was 0.68 eV off (root mean square), where 0.5 was allowed and predicting no change gives 0.70. A change of insulator was 0.69 eV off for electrons, against 0.64, and 0.87 for holes, against 0.92. Without silica, both were about twice as far off as predicting no change. Against internal photoemission, the conduction edges of insulators other than silica lay 0.5 eV too low on silicon, on average, and 0.5 eV too high on germanium. Barriers for holes were 0.7 eV too high on average, and Al₂O₃'s and HfO₂'s on silicon 0.9 to 2.3 eV too high. Nine of the alloy channels weren't compared, SiGe among them. The channel's gap, which the barrier for electrons subtracts, is unchecked, as are the density, the permittivity and the bonds.", "properties": {}}, "caveats": ["The potential feels no long-range field, and it sets where the ions near the interface end up, and so the interface's dipole. Melting eight pairs again in r²SCAN moved their mean barriers by up to 0.7 eV, and the standard errors leave that out.", "A stack has a gap if r²SCAN gives it over 0.3 eV at its one k-point. The others are averaged in, and the mean is unsound if they are the majority.", "By our own rule, a cell is partly crystallised if its cations' strongest Bragg peak is over half a perfect crystal's. Glassy ones have 0.15 to 0.4 of it, and some lie between.", "The hybrid's gaps of these glasses can miss those of real films by about 2 eV either way. Silica's is 9.9 eV against a measured 8.9 (Afanas'ev and Stesmans, 2000)."], "against_photoemission": "This very pair wasn't compared. In the check's Al₂O₃ on GaAs, the insulator's conduction edge over the channel's valence edge is 0.12 eV below one group's measured value, and the barrier for holes is 1.19 eV above what follows from that group's gap of the insulator. In the check's AlLaO₃ on GaAs, the insulator's conduction edge over the channel's valence edge is 0.48 eV above one group's measured value, and the barrier for holes is 0.13 eV below what follows from that group's gap of the insulator. This design may miss by another amount.", "this_stack": {"electron_barrier_ev": 2.58, "hole_barrier_ev": 2.722, "r2scan_gap_at_one_k_point_ev": 1.683}, "mean_of_all_stacks": {"electron_barrier_ev": 2.325, "hole_barrier_ev": 2.975, "percent_with_a_gap": 100.0}, "partly_crystallised": false, "strongest_bragg_peak_of_the_cations": 0.179, "mean_atom_of_the_channel_faces": {"bonds_to_insulator_anions": 2.0, "bonds_to_insulator_cations": 0.188, "bonds_along_the_face": 0.0, "share_with_under_four_bonds": 0.062}, "largest_force_left_ev_angstrom": 0.223, "quench_ps": 13.8, "structure_from_learned_potential": {"lattice_angstrom": [[11.336, 0.0, 0.0], [0.0, 11.336, 0.0], [0.0, 0.0, 31.861]], "sites_fractional": [["Ga", 0.9556, 0.9608, 0.437], ["Ga", 0.2543, 0.2765, 0.4483], ["Ga", 0.9939, 0.5174, 0.4486], ["Ga", 0.2951, 0.7654, 0.4416], ["Ga", 0.487, 0.0185, 0.4426], ["Ga", 0.7698, 0.2912, 0.4444], ["Ga", 0.5528, 0.5554, 0.445], ["Ga", 0.7605, 0.766, 0.4351], ["As", 0.1222, 0.3881, 0.4025], ["As", 0.3745, 0.1502, 0.3996], ["As", 0.1337, 0.876, 0.4047], ["As", 0.392, 0.6255, 0.398], ["As", 0.6346, 0.3956, 0.3996], ["As", 0.8735, 0.1342, 0.4029], ["As", 0.6242, 0.8949, 0.399], ["As", 0.8832, 0.6315, 0.3969], ["Ga", 0.0051, 0.2555, 0.3572], ["Ga", 0.2537, 0.0092, 0.3573], ["Ga", 0.0099, 0.7559, 0.3554], ["Ga", 0.2526, 0.4994, 0.3562], ["Ga", 0.5075, 0.261, 0.3555], ["Ga", 0.754, 0.008, 0.3552], ["Ga", 0.5077, 0.7602, 0.3547], ["Ga", 0.7584, 0.5077, 0.3533], ["As", 0.125, 0.125, 0.3113], ["As", 0.375, 0.375, 0.3113], ["As", 0.125, 0.625, 0.3113], ["As", 0.375, 0.875, 0.3113], ["As", 0.625, 0.125, 0.3113], ["As", 0.875, 0.375, 0.3113], ["As", 0.625, 0.625, 0.3113], ["As", 0.875, 0.875, 0.3113], ["Ga", 0.0, 0.0, 0.2669], ["Ga", 0.25, 0.25, 0.2669], ["Ga", 0.0, 0.5, 0.2669], ["Ga", 0.25, 0.75, 0.2669], ["Ga", 0.5, 0.0, 0.2669], ["Ga", 0.75, 0.25, 0.2669], ["Ga", 0.5, 0.5, 0.2669], ["Ga", 0.75, 0.75, 0.2669], ["As", 0.125, 0.375, 0.2224], ["As", 0.375, 0.125, 0.2224], ["As", 0.125, 0.875, 0.2224], ["As", 0.375, 0.625, 0.2224], ["As", 0.625, 0.375, 0.2224], ["As", 0.875, 0.125, 0.2224], ["As", 0.625, 0.875, 0.2224], ["As", 0.875, 0.625, 0.2224], ["Ga", 0.0, 0.25, 0.1779], ["Ga", 0.25, 0.0, 0.1779], ["Ga", 0.0, 0.75, 0.1779], ["Ga", 0.25, 0.5, 0.1779], ["Ga", 0.5, 0.25, 0.1779], ["Ga", 0.75, 0.0, 0.1779], ["Ga", 0.5, 0.75, 0.1779], ["Ga", 0.75, 0.5, 0.1779], ["As", 0.125, 0.125, 0.1334], ["As", 0.375, 0.375, 0.1334], ["As", 0.125, 0.625, 0.1334], ["As", 0.375, 0.875, 0.1334], ["As", 0.625, 0.125, 0.1334], ["As", 0.875, 0.375, 0.1334], ["As", 0.625, 0.625, 0.1334], ["As", 0.875, 0.875, 0.1334], ["Ga", 0.001, 0.9967, 0.0871], ["Ga", 0.2553, 0.2467, 0.0866], ["Ga", 0.0002, 0.4992, 0.0882], ["Ga", 0.2478, 0.7502, 0.0861], ["Ga", 0.493, 0.0049, 0.0892], ["Ga", 0.7493, 0.2558, 0.0871], ["Ga", 0.4951, 0.5018, 0.0872], ["Ga", 0.7544, 0.7508, 0.0898], ["As", 0.1376, 0.3831, 0.0426], ["As", 0.3638, 0.109, 0.0379], ["As", 0.1117, 0.8598, 0.0385], ["As", 0.3739, 0.6273, 0.0396], ["As", 0.6178, 0.3795, 0.0401], ["As", 0.8801, 0.1311, 0.0433], ["As", 0.6242, 0.8794, 0.0502], ["As", 0.8744, 0.6245, 0.0438], ["Ga", 0.0311, 0.2389, 0.0024], ["Ga", 0.2161, 0.9812, 0.9876], ["Ga", 0.0125, 0.7011, 0.9888], ["Ga", 0.2407, 0.5174, 0.9908], ["Ga", 0.5139, 0.2211, 0.0007], ["Ga", 0.735, 0.0101, 0.0059], ["Ga", 0.5057, 0.7636, 0.002], ["Ga", 0.7169, 0.5396, 0.9997], ["O", 0.5048, 0.1675, 0.7111], ["Al", 0.4446, 0.3046, 0.5816], ["O", 0.3006, 0.9411, 0.5367], ["O", 0.3014, 0.5892, 0.8375], ["Al", 0.5412, 0.3527, 0.8182], ["O", 0.9317, 0.7537, 0.9404], ["O", 0.3469, 0.3544, 0.7116], ["O", 0.3589, 0.1815, 0.5651], ["O", 0.2435, 0.9506, 0.6259], ["Sc", 0.7321, 0.4899, 0.7023], ["O", 0.0514, 0.3681, 0.5476], ["O", 0.6179, 0.9593, 0.8188], ["O", 0.807, 0.531, 0.9537], ["O", 0.4018, 0.8205, 0.8025], ["Al", 0.4104, 0.8207, 0.7459], ["O", 0.7933, 0.9244, 0.9624], ["O", 0.9968, 0.0761, 0.9018], ["Sc", 0.9441, 0.9344, 0.9332], ["O", 0.7498, 0.9477, 0.6459], ["O", 0.8262, 0.3305, 0.7183], ["O", 0.4808, 0.0718, 0.496], ["O", 0.8576, 0.8963, 0.8759], ["Sc", 0.6318, 0.9242, 0.5978], ["Al", 0.4278, 0.4167, 0.6657], ["O", 0.4642, 0.4434, 0.7791], ["O", 0.1779, 0.1867, 0.6722], ["O", 0.3997, 0.8851, 0.4567], ["O", 0.9055, 0.1087, 0.6731], ["O", 0.3474, 0.4144, 0.5636], ["Al", 0.4661, 0.8788, 0.9127], ["Al", 0.8053, 0.0907, 0.6252], ["O", 0.4884, 0.6883, 0.7347], ["Sc", 0.2102, 0.3011, 0.5413], ["O", 0.7532, 0.2921, 0.9193], ["O", 0.5385, 0.8396, 0.5397], ["O", 0.5905, 0.3208, 0.5676], ["Sc", 0.9174, 0.411, 0.6026], ["Sc", 0.0016, 0.4614, 0.8333], ["Sc", 0.0025, 0.0021, 0.8414], ["O", 0.1324, 0.6151, 0.9647], ["O", 0.9081, 0.6215, 0.8151], ["O", 0.3539, 0.7581, 0.6047], ["O", 0.0719, 0.9539, 0.6852], ["O", 0.0122, 0.1424, 0.7451], ["O", 0.6393, 0.1225, 0.9805], ["Sc", 0.265, 0.1145, 0.8369], ["O", 0.1746, 0.9105, 0.9375], ["Al", 0.7896, 0.1902, 0.701], ["O", 0.0164, 0.3733, 0.7776], ["Sc", 0.265, 0.1185, 0.6196], ["Al", 0.2092, 0.341, 0.6846], ["O", 0.9178, 0.7784, 0.6358], ["O", 0.3296, 0.7139, 0.4966], ["O", 0.6303, 0.6018, 0.5728], ["Al", 0.0548, 0.105, 0.6925], ["Al", 0.9571, 0.4136, 0.7281], ["O", 0.4047, 0.0611, 0.7953], ["Al", 0.6448, 0.1884, 0.9302], ["O", 0.8494, 0.4839, 0.6504], ["O", 0.1623, 0.427, 0.8548], ["Sc", 0.8903, 0.4074, 0.9228], ["O", 0.4553, 0.5468, 0.6351], ["O", 0.7923, 0.8067, 0.7226], ["Sc", 0.1796, 0.5704, 0.8949], ["Al", 0.5372, 0.582, 0.7699], ["O", 0.1254, 0.1193, 0.9761], ["Al", 0.4634, 0.9531, 0.8275], ["Al", 0.983, 0.1398, 0.5706], ["O", 0.4191, 0.9922, 0.8784], ["Sc", 0.3318, 0.537, 0.5167], ["Sc", 0.8928, 0.8957, 0.6807], ["O", 0.2353, 0.1724, 0.4936], ["O", 0.3646, 0.7738, 0.8871], ["O", 0.9088, 0.3475, 0.862], ["Sc", 0.9125, 0.7231, 0.7578], ["Sc", 0.7184, 0.5708, 0.8293], ["O", 0.521, 0.9139, 0.724], ["O", 0.6265, 0.6708, 0.9773], ["O", 0.1578, 0.7055, 0.6467], ["O", 0.4202, 0.3371, 0.8528], ["O", 0.6685, 0.6642, 0.4693], ["Al", 0.5395, 0.1571, 0.6581], ["O", 0.9985, 0.5433, 0.8924], ["Sc", 0.2784, 0.5916, 0.6181], ["Sc", 0.738, 0.2176, 0.5493], ["O", 0.0168, 0.2965, 0.947], ["O", 0.6942, 0.1798, 0.657], ["Sc", 0.3967, 0.877, 0.6503], ["Al", 0.3447, 0.0865, 0.5205], ["O", 0.0385, 0.786, 0.5591], ["Al", 0.486, 0.3124, 0.7361], ["Al", 0.0578, 0.6283, 0.5499], ["Al", 0.15, 0.8166, 0.6877], ["O", 0.5437, 0.6338, 0.8237], ["O", 0.566, 0.2452, 0.7805], ["O", 0.904, 0.3817, 0.4635], ["O", 0.0027, 0.5642, 0.5966], ["Al", 0.5784, 0.6366, 0.6254], ["O", 0.6688, 0.6269, 0.6701], ["O", 0.9431, 0.9168, 0.784], ["O", 0.2971, 0.8337, 0.7071], ["O", 0.4792, 0.0302, 0.6322], ["O", 0.2608, 0.4033, 0.486], ["O", 0.0712, 0.3985, 0.6931], ["O", 0.028, 0.748, 0.7127], ["Al", 0.4057, 0.8482, 0.5119], ["O", 0.1342, 0.1609, 0.5796], ["O", 0.9042, 0.5605, 0.7242], ["O", 0.2344, 0.1982, 0.8979], ["O", 0.6895, 0.2902, 0.4934], ["O", 0.77, 0.8265, 0.5654], ["O", 0.6178, 0.8552, 0.9007], ["O", 0.2428, 0.2682, 0.7875], ["O", 0.4494, 0.2754, 0.6359], ["O", 0.2128, 0.6188, 0.5591], ["Al", 0.8823, 0.0561, 0.7709], ["Al", 0.7021, 0.9549, 0.867], ["O", 0.8589, 0.865, 0.4649], ["Al", 0.914, 0.8483, 0.5856], ["O", 0.0914, 0.1447, 0.825], ["O", 0.5622, 0.4082, 0.6993], ["O", 0.0215, 0.5852, 0.4985], ["Al", 0.0916, 0.2364, 0.7819], ["O", 0.2905, 0.4615, 0.9381], ["O", 0.184, 0.9569, 0.8493], ["O", 0.9332, 0.0039, 0.5916], ["Sc", 0.5669, 0.07, 0.7601], ["Sc", 0.2959, 0.4194, 0.8148], ["Sc", 0.3575, 0.3171, 0.9111], ["O", 0.1179, 0.7369, 0.8768], ["O", 0.2684, 0.4297, 0.6447], ["O", 0.4376, 0.8672, 0.9658], ["O", 0.7555, 0.0855, 0.7404], ["O", 0.5061, 0.5117, 0.4979], ["O", 0.7625, 0.6602, 0.8806], ["O", 0.6891, 0.5624, 0.7637], ["Sc", 0.9394, 0.7023, 0.8746], ["Sc", 0.2111, 0.8293, 0.5807], ["O", 0.6761, 0.3956, 0.8386], ["O", 0.8162, 0.4069, 0.5483], ["O", 0.6794, 0.1007, 0.8864], ["Al", 0.4063, 0.6985, 0.8394], ["Al", 0.9298, 0.3427, 0.516], ["Sc", 0.7773, 0.2404, 0.8558], ["Sc", 0.6324, 0.7801, 0.7], ["Sc", 0.7374, 0.7453, 0.9341], ["Al", 0.098, 0.1751, 0.9233], ["O", 0.5583, 0.7937, 0.6379], ["O", 0.5003, 0.2539, 0.9415], ["O", 0.9123, 0.186, 0.5222], ["O", 0.8767, 0.2247, 0.6006], ["Al", 0.2184, 0.8523, 0.8881], ["O", 0.8558, 0.1132, 0.8209], ["Sc", 0.9774, 0.6239, 0.6594], ["Sc", 0.6428, 0.4507, 0.5339], ["Sc", 0.6666, 0.7301, 0.5314], ["O", 0.6981, 0.077, 0.5804]]}, "structure_after_r2scan": {"lattice_angstrom": [[11.336, 0.0, 0.0], [0.0, 11.336, 0.0], [0.0, 0.0, 31.861]], "sites_fractional": [["Ga", 0.9521, 0.9571, 0.4378], ["Ga", 0.2453, 0.2707, 0.4497], ["Ga", 0.9793, 0.4983, 0.4511], ["Ga", 0.2808, 0.7508, 0.4457], ["Ga", 0.4786, 0.0005, 0.4421], ["Ga", 0.758, 0.2754, 0.4449], ["Ga", 0.5485, 0.5503, 0.4462], ["Ga", 0.7572, 0.7611, 0.4385], ["As", 0.1152, 0.3815, 0.4033], ["As", 0.3719, 0.1454, 0.402], ["As", 0.1294, 0.871, 0.406], ["As", 0.3843, 0.6181, 0.4001], ["As", 0.6309, 0.3916, 0.4007], ["As", 0.8687, 0.1274, 0.4024], ["As", 0.6227, 0.8873, 0.3996], ["As", 0.8788, 0.6252, 0.3995], ["Ga", 0.0003, 0.2508, 0.357], ["Ga", 0.2507, 0.0049, 0.3581], ["Ga", 0.0051, 0.7508, 0.3565], ["Ga", 0.2483, 0.4948, 0.3569], ["Ga", 0.5045, 0.2577, 0.3565], ["Ga", 0.7501, 0.0029, 0.3549], ["Ga", 0.5015, 0.754, 0.356], ["Ga", 0.7554, 0.5046, 0.3541], ["As", 0.125, 0.125, 0.3113], ["As", 0.375, 0.375, 0.3113], ["As", 0.125, 0.625, 0.3113], ["As", 0.375, 0.875, 0.3113], ["As", 0.625, 0.125, 0.3113], ["As", 0.875, 0.375, 0.3113], ["As", 0.625, 0.625, 0.3113], ["As", 0.875, 0.875, 0.3113], ["Ga", 0.0, 0.0, 0.2669], ["Ga", 0.25, 0.25, 0.2669], ["Ga", 0.0, 0.5, 0.2669], ["Ga", 0.25, 0.75, 0.2669], ["Ga", 0.5, 0.0, 0.2669], ["Ga", 0.75, 0.25, 0.2669], ["Ga", 0.5, 0.5, 0.2669], ["Ga", 0.75, 0.75, 0.2669], ["As", 0.125, 0.375, 0.2224], ["As", 0.375, 0.125, 0.2224], ["As", 0.125, 0.875, 0.2224], ["As", 0.375, 0.625, 0.2224], ["As", 0.625, 0.375, 0.2224], ["As", 0.875, 0.125, 0.2224], ["As", 0.625, 0.875, 0.2224], ["As", 0.875, 0.625, 0.2224], ["Ga", 0.0, 0.25, 0.1779], ["Ga", 0.25, 0.0, 0.1779], ["Ga", 0.0, 0.75, 0.1779], ["Ga", 0.25, 0.5, 0.1779], ["Ga", 0.5, 0.25, 0.1779], ["Ga", 0.75, 0.0, 0.1779], ["Ga", 0.5, 0.75, 0.1779], ["Ga", 0.75, 0.5, 0.1779], ["As", 0.125, 0.125, 0.1334], ["As", 0.375, 0.375, 0.1334], ["As", 0.125, 0.625, 0.1334], ["As", 0.375, 0.875, 0.1334], ["As", 0.625, 0.125, 0.1334], ["As", 0.875, 0.375, 0.1334], ["As", 0.625, 0.625, 0.1334], ["As", 0.875, 0.875, 0.1334], ["Ga", 0.0063, 0.9938, 0.0879], ["Ga", 0.2565, 0.2417, 0.0872], ["Ga", 0.0025, 0.495, 0.0891], ["Ga", 0.2458, 0.7503, 0.0851], ["Ga", 0.4937, 0.0017, 0.0894], ["Ga", 0.7498, 0.2537, 0.0875], ["Ga", 0.494, 0.4996, 0.0866], ["Ga", 0.7516, 0.7528, 0.091], ["As", 0.132, 0.3698, 0.0429], ["As", 0.3591, 0.0989, 0.0391], ["As", 0.098, 0.8491, 0.042], ["As", 0.3678, 0.6183, 0.0382], ["As", 0.6163, 0.3721, 0.0408], ["As", 0.8776, 0.1224, 0.0451], ["As", 0.6197, 0.8707, 0.05], ["As", 0.8731, 0.6227, 0.0486], ["Ga", 0.0279, 0.2205, 0.0031], ["Ga", 0.2078, 0.9599, 0.9918], ["Ga", 0.9607, 0.6082, 0.9783], ["Ga", 0.2321, 0.4975, 0.9907], ["Ga", 0.5105, 0.2097, 0.0039], ["Ga", 0.7364, 0.999, 0.0072], ["Ga", 0.5117, 0.7435, 0.0019], ["Ga", 0.7241, 0.5297, 0.0046], ["O", 0.4812, 0.1361, 0.7122], ["Al", 0.4303, 0.2764, 0.5839], ["O", 0.282, 0.9256, 0.5351], ["O", 0.2813, 0.5581, 0.8406], ["Al", 0.5175, 0.3226, 0.8194], ["O", 0.9083, 0.7192, 0.9399], ["O", 0.3222, 0.3225, 0.7127], ["O", 0.3392, 0.1579, 0.5676], ["O", 0.2225, 0.9135, 0.6209], ["Sc", 0.7106, 0.4563, 0.7046], ["O", 0.0359, 0.3453, 0.5493], ["O", 0.5981, 0.9388, 0.8173], ["O", 0.8474, 0.4867, 0.9682], ["O", 0.3842, 0.7888, 0.8041], ["Al", 0.3923, 0.7896, 0.7472], ["O", 0.7963, 0.9097, 0.9647], ["O", 0.9875, 0.0335, 0.9067], ["Sc", 0.9559, 0.8936, 0.942], ["O", 0.7331, 0.9112, 0.648], ["O", 0.8074, 0.2948, 0.721], ["O", 0.4605, 0.0259, 0.4996], ["O", 0.8417, 0.8586, 0.879], ["Sc", 0.6132, 0.8912, 0.6001], ["Al", 0.4074, 0.3815, 0.6674], ["O", 0.4407, 0.4133, 0.7808], ["O", 0.1544, 0.1493, 0.674], ["O", 0.4003, 0.8594, 0.4539], ["O", 0.8875, 0.0707, 0.6762], ["O", 0.3447, 0.392, 0.5634], ["Al", 0.4557, 0.8591, 0.9115], ["Al", 0.7879, 0.0555, 0.6272], ["O", 0.4692, 0.6571, 0.7365], ["Sc", 0.1968, 0.2866, 0.5435], ["O", 0.7365, 0.2737, 0.9196], ["O", 0.5229, 0.8158, 0.5441], ["O", 0.575, 0.284, 0.5677], ["Sc", 0.8987, 0.3771, 0.6056], ["Sc", 0.9805, 0.4313, 0.833], ["Sc", 0.9868, 0.9603, 0.8464], ["O", 0.1124, 0.5762, 0.9629], ["O", 0.8826, 0.5885, 0.8174], ["O", 0.3285, 0.7187, 0.6062], ["O", 0.0572, 0.916, 0.6882], ["O", 0.9896, 0.103, 0.7492], ["O", 0.6363, 0.1113, 0.9837], ["Sc", 0.246, 0.0795, 0.8385], ["O", 0.1663, 0.8829, 0.9416], ["Al", 0.7727, 0.1534, 0.704], ["O", 0.0015, 0.3386, 0.778], ["Sc", 0.2375, 0.0823, 0.6188], ["Al", 0.1868, 0.3046, 0.6839], ["O", 0.9063, 0.744, 0.6386], ["O", 0.3124, 0.711, 0.5029], ["O", 0.6069, 0.566, 0.5765], ["Al", 0.0356, 0.0657, 0.6963], ["Al", 0.9384, 0.3782, 0.7288], ["O", 0.3807, 0.0271, 0.7953], ["Al", 0.6297, 0.1689, 0.9324], ["O", 0.8291, 0.4481, 0.6534], ["O", 0.1399, 0.3952, 0.8556], ["Sc", 0.8841, 0.3702, 0.9222], ["O", 0.4297, 0.5167, 0.6404], ["O", 0.7701, 0.7749, 0.7246], ["Sc", 0.1611, 0.5375, 0.8958], ["Al", 0.5175, 0.5501, 0.7712], ["O", 0.1196, 0.0969, 0.9785], ["Al", 0.4453, 0.9234, 0.8278], ["Al", 0.9637, 0.1067, 0.5717], ["O", 0.3974, 0.9679, 0.8778], ["Sc", 0.3252, 0.5234, 0.5192], ["Sc", 0.8764, 0.8598, 0.6831], ["O", 0.2264, 0.1633, 0.4942], ["O", 0.3524, 0.7476, 0.8889], ["O", 0.892, 0.3106, 0.8606], ["Sc", 0.8847, 0.6876, 0.7602], ["Sc", 0.6955, 0.5411, 0.8329], ["O", 0.5036, 0.8825, 0.7265], ["O", 0.6402, 0.6551, 0.9774], ["O", 0.1415, 0.6503, 0.658], ["O", 0.3982, 0.3078, 0.8544], ["O", 0.6606, 0.6595, 0.471], ["Al", 0.5215, 0.1225, 0.6597], ["O", 0.9771, 0.5108, 0.8925], ["Sc", 0.2535, 0.5556, 0.6214], ["Sc", 0.7218, 0.1836, 0.5495], ["O", 0.0088, 0.2646, 0.946], ["O", 0.6769, 0.1412, 0.6605], ["Sc", 0.3697, 0.8422, 0.6493], ["Al", 0.3252, 0.0703, 0.5216], ["O", 0.0251, 0.7521, 0.5623], ["Al", 0.4617, 0.2793, 0.7377], ["Al", 0.0385, 0.5933, 0.5535], ["Al", 0.1301, 0.7759, 0.6926], ["O", 0.5224, 0.6012, 0.8257], ["O", 0.5407, 0.214, 0.7824], ["O", 0.8918, 0.3601, 0.4655], ["O", 0.9888, 0.5296, 0.6012], ["Al", 0.5547, 0.6023, 0.6284], ["O", 0.6478, 0.5939, 0.6725], ["O", 0.9199, 0.8776, 0.7888], ["O", 0.2789, 0.8023, 0.7086], ["O", 0.4614, 0.9953, 0.6341], ["O", 0.2469, 0.3946, 0.4887], ["O", 0.0514, 0.3689, 0.6928], ["O", 0.0044, 0.7164, 0.7176], ["Al", 0.4053, 0.8527, 0.5105], ["O", 0.114, 0.1344, 0.5791], ["O", 0.8843, 0.5245, 0.7269], ["O", 0.2214, 0.1646, 0.8985], ["O", 0.6744, 0.2634, 0.4934], ["O", 0.7537, 0.7876, 0.5687], ["O", 0.6059, 0.846, 0.8957], ["O", 0.2213, 0.229, 0.792], ["O", 0.4414, 0.246, 0.6376], ["O", 0.194, 0.5848, 0.5606], ["Al", 0.8569, 0.0152, 0.7763], ["Al", 0.7002, 0.9482, 0.8615], ["O", 0.8561, 0.8632, 0.4662], ["Al", 0.899, 0.8138, 0.5882], ["O", 0.0626, 0.1087, 0.8286], ["O", 0.54, 0.3764, 0.7025], ["O", 0.9938, 0.5594, 0.5026], ["Al", 0.07, 0.199, 0.7852], ["O", 0.2793, 0.4346, 0.9384], ["O", 0.1652, 0.9217, 0.8522], ["O", 0.9146, 0.9708, 0.5935], ["Sc", 0.5445, 0.0382, 0.7609], ["Sc", 0.2736, 0.3866, 0.8163], ["Sc", 0.3424, 0.2869, 0.9132], ["O", 0.0998, 0.7077, 0.8816], ["O", 0.2493, 0.3816, 0.6418], ["O", 0.4447, 0.8448, 0.9648], ["O", 0.7361, 0.0537, 0.7445], ["O", 0.5014, 0.5041, 0.4992], ["O", 0.7428, 0.6253, 0.8851], ["O", 0.6696, 0.5305, 0.7664], ["Sc", 0.9176, 0.6733, 0.8752], ["Sc", 0.2059, 0.7917, 0.5708], ["O", 0.652, 0.3652, 0.8402], ["O", 0.7981, 0.3753, 0.5508], ["O", 0.6565, 0.0827, 0.888], ["Al", 0.3864, 0.6678, 0.8413], ["Al", 0.9146, 0.3174, 0.5179], ["Sc", 0.7516, 0.2154, 0.8568], ["Sc", 0.6118, 0.7509, 0.7006], ["Sc", 0.7226, 0.7522, 0.9298], ["Al", 0.0875, 0.1391, 0.9247], ["O", 0.5342, 0.7596, 0.6394], ["O", 0.4875, 0.2341, 0.9444], ["O", 0.8965, 0.1598, 0.5238], ["O", 0.8591, 0.1901, 0.6029], ["Al", 0.2046, 0.8209, 0.8917], ["O", 0.8144, 0.0566, 0.8287], ["Sc", 0.9613, 0.5864, 0.6633], ["Sc", 0.6257, 0.4173, 0.5353], ["Sc", 0.6438, 0.6968, 0.535], ["O", 0.6813, 0.0447, 0.5824]]}, "definitions": "The barrier for holes is the channel's valence edge less the insulator's, and that for electrons is the insulator's conduction edge less the channel's. By our own rule, the glass's valence edge passes over one filled level for every 20 anions, which in oxides usually puts it 0.2 to 0.7 eV under the highest, and with nitrogen can put it further. Its conduction edge passes over up to as many empty levels that are spread over fewer than ten atoms.", "run_times": ["r²SCAN and HSE06 on the channel's crystal in our DFT code (8 atoms): 46 s on 16 vCPUs (Intel Xeon).", "melt, quench and vibrations of the glass with PET-MAD, 6 runs (115 atoms): 2,733 to 3,621 s each on 4 vCPUs (AMD EPYC).", "r²SCAN relaxation of the glass in our DFT code, 6 runs (115 atoms): 91 to 997 s each on 16 vCPUs (AMD EPYC, Intel Xeon).", "levels of the glass in our DFT code, once with HSE06 and twice with dielectric-dependent PBE0, 6 runs (115 atoms): 231 to 349 s each on 16 vCPUs (AMD EPYC, Intel Xeon).", "melt and quench of the insulator on the channel with PET-MAD, 10 runs (245 atoms): 588 to 1,411 s each on 16 vCPUs (AMD EPYC, Intel Xeon).", "r²SCAN relaxation of the stack in our DFT code, 10 runs (245 atoms): 208 to 776 s each on 16 vCPUs (AMD EPYC, Intel Xeon)."]}